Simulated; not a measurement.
{"formula": "K3BiPu2S6", "space_group": "C2/m", "property": "refractive index and optical absorption", "method": {"name": "r²SCAN+rVV10 by independent particles, moved to HSE06's gap, without excitons, local fields, phonons or spin–orbit coupling", "program": "dft", "known_error": "We have no test on magnets, and in our tests on 54 other crystals with direct gaps over 1.2 eV, it missed the refractive index measured below the gap by 3% on average."}, "notes": ["Spin–orbit coupling, which is left out, splits a partly filled f shell, and may change the gap and this spectrum markedly.", "The onsets share the error of HSE06's gap. We have no test on such magnets, and in our tests on four magnetic dioxides of actinides HSE06 missed the measured gap by 0.3 eV on average.", "The remaining notes are on the crystal's structure and ground state.", "A partly filled 5f shell has several states in r²SCAN, and a calculation can end in one that is up to 0.1 eV per atom above the lowest, with another gap and another ranking of the magnetic orders.", "r²SCAN puts the filled 5f levels of plutonium too high and the empty ones too low, so the real gap may be much wider than r²SCAN's.", "With spin–orbit coupling a gap in r²SCAN+rVV10 is usually too narrow, so it needn't be nearer the real one than the gap without.", "r²SCAN+rVV10 can choose the wrong magnetic order, or give one to a crystal that really has none."], "caution": "Some of these results are doubtful; see the notes after them.", "structure": {"cell": {"a": 7.166, "b": 12.408, "c": 7.625, "beta": 108.28}, "sites": [["K", "2a", 0, 0, 0], ["K", "4g", 0, 0.3353, 0], ["Bi", "2d", 0, 0.5, 0.5], ["Pu", "4h", 0, 0.1669, 0.5], ["S", "4i", 0.2332, 0, 0.7082], ["S", "8j", 0.2377, 0.3318, 0.7089]], "relaxed_in": "r²SCAN+rVV10", "starting_structure": "a calculated one from the Alexandria database"}, "values": {"refractive_index_at_long_wavelengths": 2.21, "electronic_permittivity": 4.87, "refractive_index_at_589_nm": 2.29, "refractive_index_at_589_nm_by_polarisation": {"perpendicular to the ab plane": 2.15, "at 29° from b": 2.35, "at 29° from a": 2.38}, "birefringence_at_long_wavelengths": 0.183, "birefringence_at_589_nm": 0.228, "abbe_number": 18, "onset_of_direct_absorption_at_1_per_μm_eV": 3.01, "onset_above_band_gap_eV": 0.12, "onset_of_direct_absorption_at_10_per_μm_eV": 4.33, "direct_absorption_at_589_nm_per_μm": 0, "efficiency_of_an_ideal_solar_cell_0.5_μm_thick_by_direct_absorption_percent": 4.2}, "ground_state": {"method": "r²SCAN+rVV10", "program": "dft", "energy_above_hull_meV_per_atom": 0, "magnetic_order": "antiferromagnetic"}, "notes_on_the_results": {"notes": ["Every transition is moved up by 2.03 eV, which makes the least direct gap 2.88 eV, as in HSE06. That is also its band gap.", "The transition across r²SCAN+rVV10's least direct gap is forbidden or nearly so: its Kane energy 2|p|²/m is under 0.01 eV. No transition at that point up to 3.0 eV higher has a mean Kane energy of 1 eV.", "Some polarisation reaches 1 per μm at 2.99 eV, and at 4.00 eV all of them do, a spread of 1.01 eV. The first polarisation lies at 38° from a and the last at 38° from c, 87° apart. In between, the strongest absorption falls back to 1.1 per μm, at 3.66 eV.", "Up to 10 eV, the mean ε₂, smoothed by 0.1 eV, has peaks of 3.0 at 5.2 eV and 11 at 6.6 eV.", "Sunlight (AM1.5G) offers 2.6 mA/cm² above the band gap of 2.88 eV, of which a film 500 nm thick on a mirror, with no reflection at its front, absorbs 1.8. With only the radiative loss of a perfect absorber with that gap, a film's efficiency would be 4.2%. That is as uncertain as the absorption near the edge.", "The shift exceeds the gap that it corrects, so the strength of the absorption near the edge is uncertain. Where that absorption is strong, the index is uncertain too, even at long wavelengths. In a magnet one shift for all transitions is crude, and those within an ion's own shell, which colour many such crystals, are missing. Its magnetic order, with its orbitals, has less symmetry than the given structure, and so adds to any difference between polarisations. Domains, or warmth, would average that part out. With Bi and Pu, spin–orbit coupling could lower the edge by anything from almost nothing to about 1.2 eV, and no value from this spectrum is corrected for that. If p, d or f levels of Bi and Pu form a band edge, spin–orbit coupling mixes them, which can brighten a weak or forbidden transition, though not one that parity forbids, and can shrink the spread between polarisations. r²SCAN+rVV10 misplaces the f levels of Pu, so the transitions from or to them are unreliable.", "The remaining notes are on the crystal's structure and ground state.", "The ground state's moments on plutonium are the spins alone, without the orbital moments that spin–orbit coupling brings. The real moments on plutonium, and their order, may be quite different, or they may vanish.", "In its magnetic order, a distortion shifts atoms by up to 0.02 Å, which is averaged out in the structure that is given.", "The ground state's band edges weren't searched for again with spin–orbit coupling, so its gap with that may be too wide."]}, "run_times": {"this_property": ["HSE06 single point with band energies, 2 runs (48 atoms, 4 k-points, bands at 9 k-points, spin-polarised): 1.8 to 2.6 h each on 32 vCPUs (Intel Xeon).", "PBEsol+U single point, 2 runs (48 atoms, 4 k-points, spin-polarised): 16 s to 4.0 min each on 16 vCPUs.", "PBEsol+U search for the lowest filling of the orbitals (48 atoms, 4 k-points, spin-polarised, light settings): 7.7 min on 16 vCPUs (Intel Xeon).", "r²SCAN+rVV10 single point with independent-particle optics, with its SCF unconverged, 2 runs (48 atoms, 48 k-points, spin-polarised): 27 min (1 k-point for the optics, 168 empty bands) and 54 min (325 empty bands) on 16 vCPUs (AMD EPYC).", "r²SCAN+rVV10 single point with independent-particle optics (48 atoms, 48 k-points, 325 empty bands, k·p interpolation between the k-points, spin-polarised): 4.6 h on 32 vCPUs (Intel Xeon).", "r²SCAN+rVV10 single point with independent-particle optics (48 atoms, 48 k-points, 1 k-point for the optics, 168 empty bands, spin-polarised): 65 min on 16 vCPUs (Intel Xeon).", "Together these used 329 vCPU-hours."]}}